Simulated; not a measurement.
{"title": "The resistivity that dilute Cl adds to Ru2Al3", "method": "Plane-wave PAW DFT in our DFT code, at 570 eV with a Fermi–Dirac smearing of 0.1 eV. In a small cell of 80 sites, r²SCAN relaxed each defect from one or more shaken starts with no symmetry, and the lowest end was searched for lower electronic and magnetic states in each functional but LAK, which is run without spin, and only where r²SCAN finds no moment. A moment that gains under 0.01 eV is dropped. That form, and up to two within 0.2 eV of it, were then relaxed with their symmetry held in a large cell of 245 sites at the crystal's own lattice, which chose between them. The resistivity is that of a lone defect in the infinite metal, to all orders in the large cell's self-consistent potential (on 3×3×3 k-points), and is averaged over its equivalent sites and orientations. One at.% is one defect for each 100 of the crystal's atoms. At the Ru site, a separate search in that small cell began with the guest in holes beside the empty site, or in the place of an unlike neighbour that had moved onto it. A few of its lowest new ends were further starts, and were ranked in the large cell too. One is taken if it's lower by about 0.02 eV or more. At the Ru site, a lower form of another sort, with the guest well off that site or a host atom off its own, is given separately, as a pair. Its gain is from the final runs, while the energies of the next lowest ends are the relaxations', so the two can differ. PBEsol, RPBE and LAK take the same structure, scaled to their own volume of the crystal. It's the cold, dilute limit, with no phonons, clusters or Kondo effect, and with no spin–orbit coupling unless that is named.", "our tests": "In our r²SCAN tests on about ten symmetric defects in six good metals, a denser mesh or a smearing of 0.04 eV changed the resistivity by at most 2%, and a cell of half the size by at most 4% (or 5% for one very weak scatterer). On 28 impurities' places, about twice as many fresh starts of the same kinds found nothing lower by more than about 0.01 eV, but other kinds of start often did. The functionals' spread is no bound on the error. Every guest between the sites also had a separate search, which began with it in a host atom's place. That found a lower form for about one in twelve, all in compounds, and their records give that form or tell of it. About half of all the guests between the sites also had a wider search in VASP, which led to a form lower than ours for about 4% of them, so some of the rest probably have one too. Where H, B, C, N, O, F, P, S, Cl or Ar stands for a host atom, it was also searched from farther off that site. That found a lower form or pair at about one site in five, as their records say. Other guests had that search only in a few roomy hosts. About 600 of the searched sites also had a wider search in VASP, which led to a still lower form or pair at about 4% of them, so some of the rest probably have one too.", "lab check": "This method passed its lab check on elemental metals. The main method differed from the measured residual resistivities of 67 solutes and vacancies, in 12 elemental metals, by 30% on average, where our limit for passing is 35%. The 6 vacancies were off by a factor of 1.6 on average (5 too high), and the 12 solutes in cobalt by a factor of 1.6 on average (11 too low). The worst was a magnetic solute, too low by a factor of 4.9 in r²SCAN, but within a quarter in three other functionals. The main method differed from 6 less certain values, among them Ru's only two, by a factor of 2.3 on average. We found no measurement for Rh, Ir or a compound.", "host": {"formula": "Ru2Al3", "structure": "Os2Al3 type", "space group": "I4/mmm (139)", "a, b and c in r²SCAN, Å": [3.077, 3.077, 14.289]}, "defects": [{"defect": "Cl between the sites", "the added resistivity in the dilute limit, in µΩ·cm per at.%, as a mean over directions": {"r²SCAN": 57.5, "PBEsol": 56.0, "RPBE": 57.5, "LAK": 58.8}, "the methods' range, as % of their mean": 5, "that resistivity along each axis, in r²SCAN": {"a": 29.9, "c": 113.0}, "that resistivity from the small cell, in r²SCAN": {"relaxed": 61.8}, "the relaxed defect, in r²SCAN": {"nearest atoms' distances from it, Å (and those of their sites in the perfect crystal)": ["2 Al at 2.17 (1.54)", "4 Ru at 2.27 (2.16)"], "largest move of a host atom, Å": 0.64, "swelling of the crystal at a fixed number of sites, Å³, from the stress": 21.9, "Bader charge, e": -1.05, "host atoms' median Bader charges, e": {"Ru": -2.98}}, "search": {"starts": 4, "of which ended in this form": 2, "next lowest ends, in r²SCAN": [{"eV higher, in the small cell": 1.48, "nearest atoms": {"Ru": 2, "Al": 3}, "shortest distance, Å": 2.1}]}}, {"defect": "Cl on the Al site 2a", "the added resistivity in the dilute limit, in µΩ·cm per at.%, as a mean over directions": {"r²SCAN": 34.7, "PBEsol": 33.4, "RPBE": 34.9, "LAK": 36.3}, "the methods' range, as % of their mean": 8, "that resistivity along each axis, in r²SCAN": {"a": 16.3, "c": 71.5}, "that resistivity from the small cell, in r²SCAN": {"relaxed": 35.4, "with the host's atoms left on their sites": 35.6}, "the relaxed defect, in r²SCAN": {"nearest atoms' distances from it, Å (and those of their sites in the perfect crystal)": ["4 Ru at 2.32 (2.35)", "1 Al at 2.68 (2.47)"], "largest move of a host atom, Å": 0.21, "distance from the site's middle, Å": 0.61, "swelling of the crystal at a fixed number of sites, Å³, from the stress": 5.8, "Bader charge, e": -0.58, "host atoms' median Bader charges, e": {"Ru": -2.96}}, "search": {"starts": 2, "of which ended in this form": 2}}, {"defect": "Cl on the Al site 4e", "the added resistivity in the dilute limit, in µΩ·cm per at.%, as a mean over directions": {"r²SCAN": 29.0, "PBEsol": 26.0, "RPBE": 26.6, "LAK": 31.2}, "the methods' range, as % of their mean": 18, "that resistivity along each axis, in r²SCAN": {"a": 15.0, "c": 57.2}, "that resistivity from the small cell, in r²SCAN": {"relaxed": 29.5, "with the host's atoms left on their sites": 30.4}, "the relaxed defect, in r²SCAN": {"nearest atoms' distances from it, Å (and those of their sites in the perfect crystal)": ["4 Ru at 2.32 (2.40)", "1 Al at 2.69 (2.52)", "4 Al at 2.87 (2.86)"], "largest move of a host atom, Å": 0.17, "distance from the site's middle, Å": 0.25, "swelling of the crystal at a fixed number of sites, Å³, from the stress": 2.5, "Bader charge, e": -0.7, "host atoms' median Bader charges, e": {"Ru": -2.96}}, "search": {"starts": 2, "of which ended in this form": 2}}, {"defect": "Cl bound to a vacancy on the Ru site", "the added resistivity in the dilute limit, in µΩ·cm per at.%, as a mean over directions": {"r²SCAN": 61.9, "PBEsol": 58.6, "RPBE": 59.8, "LAK": 65.2}, "the methods' range, as % of their mean": 11, "that resistivity along each axis, in r²SCAN": {"a": 49.5, "c": 86.7}, "that resistivity from the small cell, in r²SCAN": {"relaxed": 60.8, "with the host's atoms left on their sites": 43.8}, "the relaxed defect, in r²SCAN": {"nearest atoms' distances from it, Å (and those of their sites in the perfect crystal)": ["1 Al at 2.37 (2.18)", "4 Al at 2.46 (2.25)"], "largest move of a host atom, Å": 0.21, "distance from the site's middle, Å": 0.68, "swelling of the crystal at a fixed number of sites, Å³, from the stress": 12.0, "Bader charge, e": -1.18, "host atoms' median Bader charges, e": {"Ru": -2.96}}, "search": {"starts": 3, "of which ended in this form": 2, "next lowest ends, in r²SCAN": [{"eV higher, in the large cell": -0.03, "nearest atoms": {"Al": 5, "Ru": 1}, "shortest distance, Å": 2.32}]}, "doubts": ["Some of these results are doubtful; see the notes after them."], "notes_on_the_results": {"doubts": ["In r²SCAN it's only metastable, since the same atoms are 0.20 eV lower as a pair: Cl on one of Al's sites, near Al on the Ru site. But that pair is the higher in RPBE.", "Another form lies within 0.04 eV, and may be the real one."]}}], "lower pairs": [{"defect": "Cl on one of Al's sites, near Al on the Ru site", "the added resistivity in the dilute limit, in µΩ·cm per at.%, as a mean over directions": {"r²SCAN": 59.2, "PBEsol": 58.2, "RPBE": 59.7, "LAK": 60.8}, "the methods' range, as % of their mean": 4, "its energy less that of Cl bound to a vacancy on the Ru site, which has the same atoms, eV": {"r²SCAN": -0.2, "PBEsol": -0.29, "RPBE": 0.08}, "that resistivity along each axis, in r²SCAN": {"a": 41.5, "c": 94.5}, "that resistivity from the small cell, in r²SCAN": {"relaxed": 62.0}, "the relaxed defect, in r²SCAN": {"nearest atoms' distances from it, Å (and those of their sites in the perfect crystal)": ["4 Ru at 2.33 (2.41)", "1 Al at 2.70 (2.55)", "4 Al at 2.89 (2.84)"], "largest move of a host atom, Å": 3.1, "distance from the site's middle, Å": 3.08, "its distance from the nearest site, which is Al's, Å": 0.22, "host atoms that moved over 1 Å": ["Al by 3.10 Å, to 0.23 Å from the nearest site, which is Ru's"], "swelling of the crystal at a fixed number of sites, Å³, from the stress": 6.6, "Bader charge, e": -0.71, "host atoms' median Bader charges, e": {"Ru": -2.98}}, "search": {"starts": 3, "of which ended in this form": 1, "next lowest ends, in r²SCAN": [{"eV higher, in the large cell": 0.14, "nearest atoms": {"Al": 5}, "shortest distance, Å": 2.37}]}}], "where it sits": {"about": "Each place's energy over the lowest one's, in eV, with any host atom that it replaces returned to the crystal. Vibrations are left out, and this doesn't say how much dissolves. Those of the lower pairs that have a displaced host atom are left out of all this, and can be the lowest near a bound. The energies depend on the host's chemical potentials, and are given at the two outer bounds, where one of its own point defects costs nothing. A compound that forms a second phase first can stop an eV or more short of either. A functional is left out if those defects lack it, or if in it they would form by themselves. A place that is lowest at both bounds is lowest at any composition, and otherwise these don't settle it.", "at the bound that is rich in Ru": {"between the sites": {"r²SCAN": 2.79, "PBEsol": 3.02, "RPBE": 2.77}, "on the Al site 2a": {"r²SCAN": 1.78, "PBEsol": 1.82, "RPBE": 1.63}, "on the Al site 4e": {"r²SCAN": 0.0, "PBEsol": 0.0, "RPBE": 0.0}, "bound to a vacancy on the Ru site": {"r²SCAN": 3.21, "PBEsol": 3.49, "RPBE": 2.95}}, "at the bound that is rich in Al": {"between the sites": {"r²SCAN": 1.71, "PBEsol": 1.71, "RPBE": 1.9}, "on the Al site 2a": {"r²SCAN": 2.12, "PBEsol": 1.97, "RPBE": 2.14}, "on the Al site 4e": {"r²SCAN": 0.35, "PBEsol": 0.15, "RPBE": 0.52}, "bound to a vacancy on the Ru site": {"r²SCAN": 0.0, "PBEsol": 0.0, "RPBE": 0.0}}, "halfway between those": {"between the sites": {"r²SCAN": 2.07, "PBEsol": 2.29, "RPBE": 2.08}, "on the Al site 2a": {"r²SCAN": 1.78, "PBEsol": 1.82, "RPBE": 1.63}, "on the Al site 4e": {"r²SCAN": 0.0, "PBEsol": 0.0, "RPBE": 0.0}, "bound to a vacancy on the Ru site": {"r²SCAN": 1.43, "PBEsol": 1.67, "RPBE": 1.22}}}, "series": ["The resistivity of Cl between the sites in conductors for wiring", "The resistivity of foreign atoms between the sites of Ru2Al3", "The resistivity of Cl in place of an atom in conductors for wiring", "The resistivity of foreign atoms on the Al site 2a of Ru2Al3", "The resistivity of foreign atoms on the Al site 4e of Ru2Al3", "The resistivity of foreign atoms on the Ru site of Ru2Al3", "The resistivity of Cl paired with a vacancy or a displaced atom in conductors for wiring"], "structures, in r²SCAN": {"crystal": {"primitive vectors, Å": [[0.0, -3.0769, 0.0], [-3.0769, 0.0, 0.0], [1.5385, -1.5385, -7.1445]], "atoms, Å": ["Al 0 0 0", "Al 0 -3.0769 -2.7707", "Al -1.5385 -1.5385 -4.3738", "Ru 0 -3.0769 -5.6326", "Ru -1.5385 -1.5385 -1.5119"], "supercell, in primitive vectors": [[-1, 1, 2], [4, 3, -1], [-3, 3, -1]]}, "Cl between the sites": {"place in the crystal, Å": [-1.538, 0.0, 0.0], "nearest atoms, from there": ["Cl 0 0 0", "Al 2.175 0 0", "Al -2.175 0 0", "Ru 0 -1.58 1.631", "Ru 0 -1.58 -1.631", "Ru 0 1.58 1.631", "Ru 0 1.58 -1.631", "Al -1.633 0 -2.845", "Al -1.633 0 2.845", "Al 1.633 0 -2.845", "Al 1.633 0 2.845", "Al 1.605 -3.103 0", "Al -1.605 3.103 0", "Al -1.605 -3.103 0", "Al 1.605 3.103 0", "Ru -3.121 1.571 1.558", "Ru -3.121 1.571 -1.558", "Ru -3.121 -1.571 1.558", "Ru -3.121 -1.571 -1.558", "Ru 3.121 -1.571 -1.558", "Ru 3.121 1.571 1.558", "Ru 3.121 1.571 -1.558", "Ru 3.121 -1.571 1.558"]}, "Cl on the Al site 2a": {"place in the crystal, Å": [0.0, 0.0, 0.0], "nearest atoms, from there": ["Cl 0 0.606 0", "Ru 1.519 1.515 1.506", "Ru 1.519 1.515 -1.506", "Ru -1.519 1.515 1.506", "Ru -1.519 1.515 -1.506", "Ru -1.562 -1.563 1.542", "Ru -1.562 -1.563 -1.542", "Ru 1.562 -1.563 -1.542", "Ru 1.562 -1.563 1.542", "Al 0 -0.072 -2.831", "Al 0 -0.072 2.831", "Al 0 -3.063 0", "Al -3.134 -0.045 0", "Al 3.134 -0.045 0", "Al 0 3.289 0", "Al -3.085 -0.012 -2.782", "Al -3.085 -0.012 2.782", "Al 3.085 -0.012 2.782", "Al 3.085 -0.012 -2.782", "Al 0 -3.093 2.776", "Al 0 -3.093 -2.776", "Al 0 3.111 -2.795", "Al 0 3.111 2.795", "Al 3.091 -3.09 0", "Al -3.091 -3.09 0", "Al -3.084 3.098 0", "Al 3.084 3.098 0"]}, "Cl on the Al site 4e": {"place in the crystal, Å": [0.0, -3.077, -2.771], "nearest atoms, from there": ["Cl 0 0 0.248", "Ru 1.493 -1.493 1.22", "Ru -1.493 -1.493 1.22", "Ru -1.493 1.493 1.22", "Ru 1.493 1.493 1.22", "Al 1.532 -1.532 -1.627", "Al -1.532 -1.532 -1.627", "Al -1.532 1.532 -1.627", "Al 1.532 1.532 -1.627", "Al 0 0 2.937", "Ru 0 0 -2.985", "Al 0 -3.146 -0.038", "Al -3.146 0 -0.038", "Al 3.146 0 -0.038", "Al 0 3.146 -0.038", "Al 3.09 0 2.786", "Al 0 -3.09 2.786", "Al 0 3.09 2.786", "Al -3.09 0 2.786", "Ru 0 -3.067 -2.845", "Ru -3.067 0 -2.845", "Ru 3.067 0 -2.845", "Ru 0 3.067 -2.845", "Al 3.071 -3.071 -0.009", "Al -3.071 3.071 -0.009", "Al -3.071 -3.071 -0.009", "Al 3.071 3.071 -0.009"]}, "Cl bound to a vacancy on the Ru site": {"place in the crystal, Å": [0.0, -3.077, -5.633], "nearest atoms, from there": ["Cl 0 0 0.681", "Al 1.677 -1.677 1.33", "Al -1.677 -1.677 1.33", "Al -1.677 1.677 1.33", "Al 1.677 1.677 1.33", "Al 1.626 1.626 -1.56", "Al 1.626 -1.626 -1.56", "Al -1.626 -1.626 -1.56", "Al -1.626 1.626 -1.56", "Ru 0 0 -2.967", "Al 0 0 3.05", "Ru 0 -3.097 0.009", "Ru -3.097 0 0.009", "Ru 3.097 0 0.009", "Ru 0 3.097 0.009", "Al 0 -3.092 2.848", "Al -3.092 0 2.848", "Al 3.092 0 2.848", "Al 0 3.092 2.848", "Ru 0 -3.069 -3.004", "Ru -3.069 0 -3.004", "Ru 3.069 0 -3.004", "Ru 0 3.069 -3.004", "Ru 3.098 -3.098 -0.021", "Ru -3.098 3.098 -0.021", "Ru -3.098 -3.098 -0.021", "Ru 3.098 3.098 -0.021"]}, "Cl on one of Al's sites, near Al on the Ru site": {"place of the site that lost its atom, Å": [0.0, -3.077, -5.633], "nearest atoms, from there": ["Al 0 0 -0.234", "Al 1.616 -1.616 1.318", "Al -1.616 -1.616 1.318", "Al -1.616 1.616 1.318", "Al 1.616 1.616 1.318", "Al 1.648 1.648 -1.58", "Al 1.648 -1.648 -1.58", "Al -1.648 -1.648 -1.58", "Al -1.648 1.648 -1.58", "Ru 0 0 -2.89", "Ru 0 -2.973 0.035", "Ru -2.973 0 0.035", "Ru 2.973 0 0.035", "Ru 0 2.973 0.035", "Cl 0 0 3.084", "Al 0 -3.153 2.841", "Al -3.153 0 2.841", "Al 3.153 0 2.841", "Al 0 3.153 2.841", "Ru 0 -3.078 -3.007", "Ru -3.078 0 -3.007", "Ru 3.078 0 -3.007", "Ru 0 3.078 -3.007", "Ru 3.082 -3.082 -0.013", "Ru -3.082 3.082 -0.013", "Ru -3.082 -3.082 -0.013", "Ru 3.082 3.082 -0.013", "Ru 1.493 -1.493 4.07", "Ru -1.493 -1.493 4.07", "Ru -1.493 1.493 4.07", "Ru 1.493 1.493 4.07", "Al 0 0 5.786"]}}, "run_times": ["r²SCAN relaxation of the perfect crystal in our DFT code (5 atoms): 13 s on 8 vCPUs (AMD EPYC).", "r²SCAN relaxations from several starts, without symmetry, in our DFT code, 6 runs (80 to 81 atoms): 326 to 1,244 s each on 16 vCPUs (AMD EPYC, AMD EPYC 9755, Intel Xeon 6975P-C).", "r²SCAN search for lower electronic states in our DFT code, 5 runs (80 to 81 atoms): 543 to 2,155 s each on 16 vCPUs (AMD EPYC 9755, Intel Xeon, Intel Xeon 6975P-C).", "PBEsol stresses of the perfect crystal, for its volume, in our DFT code (5 atoms): 23 s on 8 vCPUs (AMD EPYC).", "PBEsol search for lower electronic states in our DFT code, 5 runs (80 to 81 atoms): 255 to 604 s each on 16 vCPUs (AMD EPYC, AMD EPYC 9755, Intel Xeon, Intel Xeon 6975P-C).", "RPBE stresses of the perfect crystal, for its volume, in our DFT code (5 atoms): 24 s on 8 vCPUs (AMD EPYC).", "RPBE search for lower electronic states in our DFT code, 5 runs (80 to 81 atoms): 317 to 727 s each on 16 vCPUs (Intel Xeon, Intel Xeon 6975P-C, Intel Xeon Platinum 8375C).", "r²SCAN relaxation in our DFT code, 6 runs (245 to 246 atoms): 225 to 888 s each on 16 vCPUs (AMD EPYC, Intel Xeon, Intel Xeon 6975P-C).", "r²SCAN residual resistivity in our DFT code, 13 runs (80 to 246 atoms): 67 to 1,084 s each on 16 vCPUs (AMD EPYC, AMD EPYC 9755, AMD EPYC 9R45, Intel Xeon, Intel Xeon 6975P-C).", "PBEsol residual resistivity in our DFT code, 5 runs (245 to 246 atoms): 273 to 566 s each on 16 vCPUs (AMD EPYC, AMD EPYC 9755, Intel Xeon, Intel Xeon 6975P-C).", "RPBE residual resistivity in our DFT code, 4 runs (245 to 246 atoms): 243 to 579 s each on 16 vCPUs (AMD EPYC, AMD EPYC 9R45, Intel Xeon 6975P-C).", "LAK stresses of the perfect crystal, for its volume, in our DFT code (5 atoms): 39 s on 8 vCPUs (AMD EPYC).", "LAK residual resistivity in our DFT code, 4 runs (245 to 246 atoms): 273 to 738 s each on 16 vCPUs (AMD EPYC 9R45, Intel Xeon, Intel Xeon 6975P-C).", "r²SCAN single point on the perfect supercell in our DFT code, 2 runs (80 to 245 atoms): 13 to 44 s each on 16 vCPUs (AMD EPYC).", "PBEsol single point on the perfect supercell in our DFT code (245 atoms): 29 s on 16 vCPUs (AMD EPYC).", "RPBE single point on the perfect supercell in our DFT code (245 atoms): 34 s on 16 vCPUs (AMD EPYC).", "r²SCAN stresses of the perfect crystal, for its volume, in our DFT code (5 atoms): 41 s on 8 vCPUs (AMD EPYC).", "RPBE residual resistivity in our DFT code, in which at least one calculation stopped for want of memory: 976 s on 16 vCPUs (Intel Xeon Platinum 8488C).", "RPBE residual resistivity in our DFT code (245 atoms): 24 s on one H100.", "LAK residual resistivity in our DFT code, in which at least one calculation stopped for want of memory: 917 s on 16 vCPUs (Intel Xeon Platinum 8259CL).", "LAK residual resistivity in our DFT code (245 atoms): 31 s on one H100."]}